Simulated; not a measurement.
{"material": "ZrO2 with Ti on 12.5% of the cation sites, as a (111) film at +2% biaxial strain", "series": ["ZrO2 with n Ti on cation sites, in a cell of 32 formula units, as a (111) film at +2% strain: the number n changes", "Fluorite oxides with 4 Ti on cation sites, in a cell of 32 formula units, as a (111) film at +2% strain: the host changes", "ZrO2 with 4 X on cation sites, in a cell of 32 formula units, as a (111) film at +2% strain: the element X changes", "ZrO2 with 4 Ti on cation sites, in a cell of 32 formula units, as a (111) film: the strain changes"], "method": "Plane-wave PAW DFT in our DFT code, with static nuclei, in a neutral periodic cell of 32 formula units, Zr28Ti4O64. Structures were searched with the learned potential PET-MAD, which also proposed the steps, and relaxed on r²SCAN+rVV10's forces at the k-point (¼, ¼, ¼). Values in r²SCAN, PBEsol and LDA are each relaxed again in that functional, on its own lattice, and HSE06's are single points on the r²SCAN+rVV10 structures. Energies, gaps and charges are taken on four k-points that include Γ, after a search for lower electronic states, which also tries spin in the main method, and in the others if the gap is narrow. A gap is between the last filled and the first empty level there, a defect's included. The smooth cutoff is centred at 570 eV, or 510 eV in HSE06. The film is a bulk cell with no surfaces, whose plane is held at this strain from the same composition's stress-free polar phase (positive is tensile). It can stretch and shear out of that plane. The polar phase's long axis is a, its polar and spacer layers alternate along b, and its polar axis is c. Space groups are those of the pure oxides. The starting state was tested for a plateau by relaxing its atoms further, towards 0.001 eV/Å, and then its cell if they moved, and any fall of over 0.5 meV per formula unit was kept. The reversed states and any minimum on a route weren't tested so. The cations are in one fixed quasi-random arrangement. Coordinations are Hoppe's effective ones, with their weighted bond lengths. The dopants' and vacancies' sites aren't searched again in the reversed state, so it can differ in energy. Uniform reversal is a climbing elastic band on which the rows of anions along c are held in step, as is the ions' net shift along a and b. The atoms are otherwise free. A barrier is its top over the starting state. That top wasn't tested for a second unstable direction, so a lower way may lie beside it. The polarisation is half the charge that a reversal moves along c, by Berry phases. Those phases, and the images' and the reversed state's energies, are at (¼, ¼, ¼). The steepest slope is the field along c at which the band's own path would run downhill throughout. Nothing is relaxed in a field, so it only estimates the intrinsic coercive field. Real films switch by nuclei and moving walls, at lower fields. The free path holds no atoms, and its barrier depends on the cell's size. It was searched with PET-MAD, on which its way between the saddles rests. The other methods have only the saddle that is highest in the main one.", "known_errors": ["The checks against measurements give mean differences, for r²SCAN+rVV10 unless another method is named. Our marks were set beforehand. A value's is in brackets, and changes between compositions or stresses have to be within 50% of their size, with 80% going the right way.", "The polarisation by the tetragonal route, against spontaneous ones inferred from Y-doped HfO2 films: 12% off on 3 values (mark 20%). This met our marks.", "That polarisation, against √3 times the remanent one of (111) HfO2 films with Ce, Y or Zr: 2.1 times as large on 5 values (mark 20%); the changes are 46% off; 2 of 2 go the right way. This missed our marks. A remanent value counts only the part of a film that is polar and switches.", "The steepest slope of a uniform reversal's energy against its polarisation, on the route where it's least, against the coercive fields along c of (111) HfO2 films with Ce, Y or Zr: 7.7 times as large on 5 values (mark 50%). This missed our marks. Films switch by nuclei and moving walls.", "Barriers have no measured values. Other dopants weren't checked, nor the effects of vacancies or strain.", "VASP's r²SCAN+rVV10 differs by 4% on 22 barriers (of 74 meV per formula unit on average).", "In undoped crystals, on 24 barriers (of 106 meV per formula unit on average), the differences from the RPA are 5% for r²SCAN+rVV10, 7% for r²SCAN, 5% for PBEsol, 9% for LDA and 12% for HSE06.", "The free path is searched twice, the second time harder, and the lower sound one is kept. ", "Our DFT code warns that the Berry phases' mesh is coarse, but 2×2×4 k-points changed 15 polarisations by 0.3% at most.", "Another quasi-random arrangement of the dopants changed 48 uniform barriers by 11% on average, and 37 meV per formula unit at most."], "doubts": ["Some of these results are doubtful; see the notes after them."], "starting_state": {"r²SCAN+rVV10": {"a_b_c_A": [5.336, 5.049, 5.083], "angles_deg": [91.6, 91.1, 91.1], "volume_per_cation_site_A3": 34.2, "by_element": {"Ti": {"coordination": 5.4, "bond_A": 1.966, "bader_charge_e": 2.36}, "Zr": {"coordination": 6.3, "bond_A": 2.135, "bader_charge_e": 2.69}, "O": {"coordination": 3.1, "bond_A": 2.109, "bader_charge_e": -1.32}}, "mean_anion_shifts_from_fluorite_A": {"tetragonal_along_a": 0.401, "polar_along_c": 0.195, "antipolar_along_c": 0.244}, "mean_stress_in_the_plane_GPa": 3.5}, "gap_eV": {"r²SCAN+rVV10": 3.5, "HSE06": 4.77}}, "uniform_reversal": {"by the tetragonal structure": {"motion": "The threefold oxygens go back through their fluorite sites, and the same layers end polar.", "barrier_meV_per_formula_unit": {"r²SCAN+rVV10": 30.2, "r²SCAN": 28.5, "PBEsol": 29.6, "LDA": 28.9, "HSE06": 34.6}, "polarisation_uC_per_cm2": {"r²SCAN+rVV10": 39.5, "r²SCAN": 34.3, "PBEsol": 41.8, "LDA": 48.3}, "steepest_slope_as_a_field_there_and_back_MV_per_cm": {"r²SCAN+rVV10": [5.0, 5.3], "r²SCAN": [5.8, 3.9], "PBEsol": [5.9, 6.3], "LDA": [6.5, 6.7]}, "reversed_state's_energy_meV_per_formula_unit": {"r²SCAN+rVV10": 14.4, "r²SCAN": 18.7, "PBEsol": 11.4, "LDA": 7.8}, "r²SCAN+rVV10": {"band": "It began as a straight one by the undistorted tetragonal structure, since a band by way of the relaxed tetragonal minimum was higher.", "polarisation_normal_to_the_film_uC_per_cm2": 22.6, "anions'_mean_travel_against_the_cations_A": 0.435, "effective_charge_of_an_anion_over_that_travel_e": -1.94, "images": {"charge_switched_uC_per_cm2": [0.0, 5.8, 12.3, 20.4, 28.7, 34.0, 36.6, 42.5, 49.9, 55.8, 65.8, 72.9, 78.9], "energy_meV_per_formula_unit": [0.0, 3.6, 10.4, 15.3, 17.8, 19.9, 21.9, 25.2, 28.9, 30.3, 25.6, 17.9, 14.4], "largest_force_left_eV_per_A": 0.04}}, "top": {"r²SCAN+rVV10": {"a_b_c_A": [5.279, 5.087, 5.07], "angles_deg": [91.3, 91.9, 91.3], "volume_per_cation_site_A3": 34.0, "by_element": {"Ti": {"coordination": 5.1, "bond_A": 1.965, "bader_charge_e": 2.35}, "Zr": {"coordination": 6.1, "bond_A": 2.126, "bader_charge_e": 2.69}, "O": {"coordination": 3.0, "bond_A": 2.099, "bader_charge_e": -1.32}}, "mean_anion_shifts_from_fluorite_A": {"tetragonal_along_a": 0.357, "polar_along_c": -0.109, "antipolar_along_c": -0.11}, "mean_stress_in_the_plane_GPa": 2.6}, "gap_eV": {"r²SCAN+rVV10": 3.46, "HSE06": 4.73}}}, "with the layers changing roles": {"motion": "The spacer layers turn polar as the polar ones turn into spacers. Halfway is the Pbcn structure, or the tetragonal one where the antipolar shift vanishes.", "barrier_meV_per_formula_unit": {"r²SCAN+rVV10": 11.6, "PBEsol": 14.9, "HSE06": 13.6}, "polarisation_uC_per_cm2": {"r²SCAN+rVV10": 34.9, "r²SCAN": 28.7, "PBEsol": 38.5, "LDA": 45.3}, "steepest_slope_as_a_field_there_and_back_MV_per_cm": {"r²SCAN+rVV10": [3.6, 3.6], "PBEsol": [4.6, 4.5]}, "reversed_state's_energy_meV_per_formula_unit": {"r²SCAN+rVV10": -1.7, "r²SCAN": -1.5, "PBEsol": -1.8, "LDA": -2.3}, "no_field": "In r²SCAN and LDA the band takes another way, or is too irregular for one.", "antipolar_shift_near_halfway_A": {"r²SCAN+rVV10": 0.11, "r²SCAN": 0.14, "PBEsol": 0.09, "LDA": 0.05}, "r²SCAN+rVV10": {"polarisation_normal_to_the_film_uC_per_cm2": 19.9, "anions'_mean_travel_against_the_cations_A": 0.388, "effective_charge_of_an_anion_over_that_travel_e": -1.92, "images": {"charge_switched_uC_per_cm2": [0.0, 5.5, 12.5, 19.8, 25.6, 31.2, 37.1, 37.0, 37.0, 52.1, 58.7, 65.0, 69.7], "energy_meV_per_formula_unit": [0.0, 2.6, 7.7, 10.4, 10.9, 11.1, 11.5, 11.5, 11.5, 9.0, 4.8, 0.1, -1.7], "largest_force_left_eV_per_A": 0.07}}, "top": {"r²SCAN+rVV10": {"a_b_c_A": [5.301, 5.067, 5.074], "angles_deg": [91.5, 91.6, 91.3], "volume_per_cation_site_A3": 34.04, "by_element": {"Ti": {"coordination": 5.1, "bond_A": 1.944, "bader_charge_e": 2.35}, "Zr": {"coordination": 6.0, "bond_A": 2.124, "bader_charge_e": 2.69}, "O": {"coordination": 2.9, "bond_A": 2.094, "bader_charge_e": -1.32}}, "mean_anion_shifts_from_fluorite_A": {"tetragonal_along_a": 0.36, "polar_along_c": -0.012, "antipolar_along_c": 0.113}, "mean_stress_in_the_plane_GPa": 2.3}, "gap_eV": {"r²SCAN+rVV10": 3.51, "HSE06": 4.79}}}, "across the cation planes": {"motion": "The threefold oxygens go on through a plane of cations, by the Pbcm structure. That moves charge the opposite way to the other two routes.", "barrier_meV_per_formula_unit": {"r²SCAN+rVV10": 139.6, "PBEsol": 135.8, "LDA": 126.0, "HSE06": 181.1}, "polarisation_uC_per_cm2": {"r²SCAN+rVV10": 83.9, "PBEsol": 82.2, "LDA": 74.7}, "steepest_slope_as_a_field_there_and_back_MV_per_cm": {"r²SCAN+rVV10": [11.8, 12.4], "PBEsol": [11.9, 12.9], "LDA": [12.8, 14.4]}, "reversed_state's_energy_meV_per_formula_unit": {"r²SCAN+rVV10": 6.9, "PBEsol": 6.3, "LDA": 5.3}, "r²SCAN+rVV10": {"polarisation_normal_to_the_film_uC_per_cm2": 48.0, "anions'_mean_travel_against_the_cations_A": 0.879, "effective_charge_of_an_anion_over_that_travel_e": -2.04, "images": {"charge_switched_uC_per_cm2": [0.0, 10.8, 23.7, 36.4, 50.2, 67.0, 85.3, 102.1, 117.4, 131.4, 144.7, 157.4, 167.9], "energy_meV_per_formula_unit": [0.0, 7.6, 32.3, 63.8, 95.1, 125.5, 139.2, 128.4, 102.3, 67.6, 34.2, 13.4, 6.9], "largest_force_left_eV_per_A": 0.04}}, "top": {"r²SCAN+rVV10": {"a_b_c_A": [5.318, 4.996, 5.056], "angles_deg": [92.6, 91.6, 91.9], "volume_per_cation_site_A3": 33.51, "by_element": {"Ti": {"coordination": 5.4, "bond_A": 1.982, "bader_charge_e": 2.33}, "Zr": {"coordination": 6.2, "bond_A": 2.143, "bader_charge_e": 2.68}, "O": {"coordination": 3.0, "bond_A": 2.105, "bader_charge_e": -1.32}}, "mean_anion_shifts_from_fluorite_A": {"tetragonal_along_a": 0.352, "polar_along_c": 0.637, "antipolar_along_c": 0.637}, "mean_stress_in_the_plane_GPa": 8.3}, "gap_eV": {"r²SCAN+rVV10": 3.32, "HSE06": 4.51}}}}, "easiest_uniform_route": {"r²SCAN+rVV10": "with the layers changing roles", "PBEsol": "with the layers changing roles", "HSE06": "with the layers changing roles"}, "lowest_free_path_found": {"search": "PET-MAD relaxed 14 paths, towards 3 reversed states. The one that was kept, by its r²SCAN+rVV10 top, began as the route with the layers changing roles, taken as a moving front. It has 1 high summit in PET-MAD, of which r²SCAN+rVV10 refined 1.", "barrier_meV_per_formula_unit": {"r²SCAN+rVV10": 2.4, "r²SCAN": 2.8, "PBEsol": 3.5, "HSE06": 4.5}, "r²SCAN+rVV10": {"barrier_eV_per_cell": 0.08, "barrier_over_the_lowest_uniform_one": 0.21, "rows_of_oxygen_at_the_top": {"under a fifth of the way": 5, "on their way": 7, "over four fifths of the way": 4}}, "top": {"r²SCAN+rVV10": {"a_b_c_A": [5.282, 5.061, 5.085], "angles_deg": [91.5, 91.7, 91.6], "volume_per_cation_site_A3": 33.95, "by_element": {"Ti": {"coordination": 5.1, "bond_A": 1.939, "bader_charge_e": 2.35}, "Zr": {"coordination": 6.2, "bond_A": 2.13, "bader_charge_e": 2.69}, "O": {"coordination": 2.9, "bond_A": 2.098, "bader_charge_e": -1.32}}, "mean_anion_shifts_from_fluorite_A": {"tetragonal_along_a": 0.355, "polar_along_c": 0.025, "antipolar_along_c": 0.091}, "mean_stress_in_the_plane_GPa": 2.0}, "gap_eV": {"r²SCAN+rVV10": 3.54, "HSE06": 4.82}}}, "changes": {"from": "ZrO2 with Ti on 12.5% of the cation sites, as a (111) film at 0% biaxial strain", "the barrier to uniform reversal by the tetragonal structure, in meV per formula unit": {"r²SCAN+rVV10": -6.3, "r²SCAN": -4.2, "PBEsol": -7.8, "LDA": -11.6, "HSE06": 1.9, "methods_agree_on_the_sign": "too close to tell"}, "the barrier to uniform reversal with the layers changing roles, in meV per formula unit": {"r²SCAN+rVV10": -19.8, "PBEsol": -19.8, "HSE06": -12.5, "methods_agree_on_the_sign": "yes among these, but there is no value in r²SCAN and LDA"}, "the barrier to uniform reversal across the cation planes, in meV per formula unit": {"r²SCAN+rVV10": 33.9, "PBEsol": 28.7, "LDA": 23.1, "HSE06": 43.4, "methods_agree_on_the_sign": "yes among these, but there is no value in r²SCAN"}, "the barrier on the lowest free path found, in meV per formula unit": {"r²SCAN+rVV10": -15.3, "r²SCAN": -9.8, "PBEsol": -16.9, "methods_agree_on_the_sign": "yes among these, but there is no value in LDA", "note": "In the other case HSE06's point may lie under its own top."}, "the polarisation that reverses by the tetragonal structure, in μC/cm²": {"r²SCAN+rVV10": -12.3, "r²SCAN": -12.1, "PBEsol": -11.7, "LDA": -9.3, "methods_agree_on_the_sign": "yes"}, "the polarisation that reverses across the cation planes, in μC/cm²": {"r²SCAN+rVV10": 13.0, "PBEsol": 12.6, "LDA": 7.5, "methods_agree_on_the_sign": "yes among these, but there is no value in r²SCAN"}}, "r²SCAN+rVV10_structure_at_the_top_with_the_layers_changing_roles": {"cell_A": [[10.6, -0.102, -0.167], [-0.13, 10.132, -0.167], [-0.13, -0.102, 10.146]], "fractional_positions": {"Ti": "0.0207 0.0071 0.0162; 0.2288 0.4983 0.2608; 0.5278 0.5004 0.5193; 0.4793 0.7507 0.7548", "Zr": "0.0118 0.0046 0.5150; 0.9938 0.2442 0.2568; 0.9902 0.2545 0.7712; 0.0098 0.5038 0.0165; 0.0078 0.5013 0.5148; 0.9910 0.7558 0.2661; 0.9949 0.7655 0.7777; 0.2432 0.9977 0.2634; 0.2484 0.9925 0.7578; 0.2587 0.2532 0.0223; 0.2551 0.2498 0.5083; 0.2383 0.4865 0.7651; 0.2594 0.7441 0.0047; 0.2530 0.7352 0.4970; 0.4993 0.0046 0.0179; 0.5070 0.9960 0.5177; 0.5007 0.2625 0.2775; 0.4880 0.2562 0.7679; 0.5100 0.5169 0.0030; 0.4963 0.7442 0.2700; 0.7358 0.9899 0.2650; 0.7427 0.9993 0.7687; 0.7405 0.2488 0.0083; 0.7592 0.2396 0.5080; 0.7469 0.4944 0.2567; 0.7509 0.4976 0.7618; 0.7490 0.7563 0.0095; 0.7625 0.7447 0.5146", "O": "0.1566 0.1254 0.1330; 0.1001 0.1267 0.3811; 0.1623 0.1177 0.6282; 0.0849 0.1152 0.8826; 0.0931 0.3783 0.1468; 0.1650 0.3849 0.3924; 0.0913 0.3703 0.6426; 0.1456 0.3691 0.8969; 0.1630 0.6212 0.1336; 0.0934 0.6250 0.3813; 0.1720 0.6084 0.6232; 0.0985 0.6239 0.8827; 0.0847 0.8844 0.1421; 0.1512 0.8747 0.3908; 0.0927 0.8755 0.6448; 0.1561 0.8743 0.8930; 0.4088 0.1467 0.1314; 0.3510 0.1274 0.3830; 0.4074 0.1106 0.6414; 0.3391 0.1244 0.8884; 0.3361 0.3896 0.1672; 0.4225 0.3739 0.4247; 0.3371 0.3547 0.6619; 0.3969 0.3746 0.9062; 0.4143 0.6493 0.1100; 0.3356 0.6216 0.3534; 0.4291 0.6189 0.6146; 0.3483 0.6258 0.8667; 0.3391 0.8909 0.1311; 0.3986 0.8680 0.3939; 0.3405 0.8518 0.6470; 0.4100 0.8679 0.8852; 0.6576 0.1208 0.1340; 0.5970 0.1176 0.3846; 0.6577 0.1120 0.6277; 0.5877 0.1347 0.8878; 0.5893 0.3811 0.1413; 0.6632 0.3683 0.3889; 0.5909 0.3747 0.6437; 0.6476 0.3898 0.8940; 0.6582 0.6223 0.1261; 0.5908 0.6078 0.3778; 0.6747 0.6017 0.6128; 0.5913 0.6448 0.8664; 0.5853 0.8778 0.1500; 0.6490 0.8672 0.3998; 0.5862 0.8605 0.6563; 0.6602 0.9012 0.9137; 0.9128 0.1138 0.1117; 0.8497 0.1240 0.3705; 0.9090 0.1296 0.6241; 0.8317 0.1537 0.8628; 0.8436 0.3607 0.1452; 0.9113 0.3680 0.3921; 0.8449 0.3735 0.6407; 0.8979 0.3923 0.8889; 0.9064 0.6194 0.1321; 0.8468 0.6244 0.3795; 0.9198 0.6341 0.6313; 0.8439 0.6474 0.8740; 0.8344 0.8568 0.1621; 0.9019 0.8712 0.4040; 0.8424 0.8709 0.6572; 0.9089 0.8973 0.9088"}}, "notes_on_the_results": {"doubts": ["The cell that is listed as the polar phase is strongly distorted, and lies 25% of the way to the tetragonal phase. The other energies count from it.", "In r²SCAN the band with the layers changing roles doubles back, so its top (8.8 meV per formula unit) isn't counted as this route's barrier.", "In LDA the band with the layers changing roles settled on another way than in r²SCAN+rVV10, so its top (17.2 meV per formula unit) isn't counted as this route's barrier.", "In r²SCAN+rVV10 the band with the layers changing roles turns sharply at its highest image, which thus wasn't climbing when the band ended. So that barrier is only that image's height, and may be no saddle's.", "In r²SCAN, the reversed state of the route across the cation planes distorted past our own limits for counting it as that phase, or changed its variant. It ended 0.30 Å rms from the pure polar phase, with 6 atoms over 0.7 Å from its sites, and 37% of the way to the monoclinic phase.", "In LDA no saddle was found near the free path's top, so it has no value there."]}, "run_times": ["tighter r²SCAN+rVV10 relaxations of the phases in our DFT code, 6 runs (96 atoms): 39 to 87 s each on 8 vCPUs (AMD EPYC, AMD EPYC 9755).", "one route's r²SCAN+rVV10 relaxations and elastic bands in our DFT code, with starts and steps from PET-MAD, 4 runs (96 atoms): 712 to 1,097 s each on 8 vCPUs (AMD EPYC 9755).", "a search for paths with PET-MAD, and its r²SCAN+rVV10 saddles in our DFT code, 2 runs (96 atoms): 860 to 1,340 s each on 16 vCPUs (AMD EPYC 9755).", "r²SCAN+rVV10 single points in our DFT code, with a search for lower electronic states and Bader charges (96 atoms): 1,459 s on 8 vCPUs (AMD EPYC 9755).", "the phases, bands and saddle relaxed again in r²SCAN, in our DFT code, with steps from PET-MAD (96 atoms): 1,921 s on 8 vCPUs (AMD EPYC 9755).", "tighter r²SCAN relaxations of the phases in our DFT code (96 atoms): 226 s on 8 vCPUs (AMD EPYC 9755).", "r²SCAN single points in our DFT code, with a search for lower electronic states (96 atoms): 729 s on 8 vCPUs (AMD EPYC 9755).", "the phases, bands and saddle relaxed again in PBEsol, in our DFT code, with steps from PET-MAD (96 atoms): 1,203 s on 8 vCPUs (AMD EPYC 9755).", "tighter PBEsol relaxations of the phases in our DFT code (96 atoms): 243 s on 8 vCPUs (AMD EPYC 9755).", "PBEsol single points in our DFT code, with a search for lower electronic states (96 atoms): 228 s on 8 vCPUs (AMD EPYC 9755).", "the phases, bands and saddle relaxed again in LDA, in our DFT code, with steps from PET-MAD (96 atoms): 1,740 s on 8 vCPUs (AMD EPYC 9755).", "tighter LDA relaxations of the phases in our DFT code (96 atoms): 134 s on 8 vCPUs (AMD EPYC 9755).", "LDA single points in our DFT code, with a search for lower electronic states (96 atoms): 141 s on 8 vCPUs (AMD EPYC 9755).", "HSE06 single points in our DFT code, with a search for lower electronic states (96 atoms): 58 s on one H100.", "r²SCAN+rVV10 single points in our DFT code, with a search for lower electronic states and Berry phases (96 atoms): 2,327 s on 8 vCPUs (AMD EPYC 9755).", "r²SCAN single points in our DFT code, with a search for lower electronic states and Berry phases (96 atoms): 1,579 s on 8 vCPUs (AMD EPYC 9755).", "PBEsol single points in our DFT code, with a search for lower electronic states and Berry phases (96 atoms): 587 s on 8 vCPUs (AMD EPYC 9755).", "LDA single points in our DFT code, with a search for lower electronic states and Berry phases (96 atoms): 415 s on 8 vCPUs (AMD EPYC 9755)."]}